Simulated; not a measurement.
{"film": "amorphous In–Ga–Zn oxide (In:Ga:Zn = 4:2:3)", "defect": "one H in an oxygen vacancy", "method": "Plane-wave PAW DFT in VASP 6.6.1, with the potentials In_d, Ga_d_GW, Zn, O and H, at 450 eV, in a periodic amorphous cell of about 72 metal atoms, made self-consistent at the one k-point (¼, ¼, ¼). Each run begins with a rough one in PBEsol, which in a charged cell gives a BRMIX warning, as it starts from neutral atoms. Every run is a single point at a structure that r²SCAN relaxed in our DFT code, in a cell that a learned potential had quenched. A defect's structure is a minimum from a search about one site. It needn't be the lowest there, nor its charge the stable one. The cell has one defect for about 100 O, and a uniform background cancels any charge. Its O are matched to the perfect film's by the least movement, which also names any vacant site, and a distance from the defect is from the nearest of that site and its H. r²SCAN and LAK are meta-GGAs, and HSE06 is a screened hybrid. A quadrupole coupling, as NMR sees it, is C_Q = eQV_zz/h, where V_zz is the largest principal value in size of the electric field gradient at the nucleus, with the atoms at rest and no spin. η is that tensor's asymmetry, from 0 to 1, and near 1 the sign of C_Q means little. Q is 2.85783 for ²H, −25.58 for ¹⁷O, 772 for ¹¹⁵In, 107 for ⁷¹Ga and 122 for ⁶⁷Zn, in mb (Pyykkö, Mol. Phys. 116, 1328, 2018), the last good to 8%. The cores are frozen, so their polarisation is left out. The atoms described are any H, any hydroxyl's O, the nearest metal to any H on metal and, where electrons are trapped, the nearby metal or pair of metals whose spheres gain most s electrons in r²SCAN. Beside an H, those must also match the metals that hold the electrons in our DFT code. If that leaves no O or no metal, the most changed one is added, which is that within 4 Å whose 1s level the defect moves most, up or down. In, Ga and Zn count as bonded to O within 2.65, 2.35 and 2.5 Å, and to H within 2.45, 2.2 and 2.25, and H to O within 1.3.", "film's_making": "The film is modelled by 6 cubic, periodic and stoichiometric cells of 168 atoms, with no surface and no hydrogen of their own. A learned potential cooled each from a melt, at 10 K/ps from 1,900 to 700 K, at no pressure. 2 more of this film's cells were dropped for beginning to crystallise. r²SCAN relaxed the cells to zero pressure, though a cube keeps a shear stress of about 1 GPa, and aged them: it put a vacancy (neutral, and +2) or a proton at each O, or a hydride beside each metal atom, relaxed, undid that and relaxed again, and kept any form that was over 0.04 eV lower with no O–O or metal–metal bond. A wider search can still find lower ones. A sputtered or ALD film isn't made so, and its structure may differ.", "known_errors": "Against PySCF's r²SCAN with all electrons in 11 small molecules, the gradients at In, Ga and Zn were on average 10 to 12% too small with the usual potentials, and 2 to 4% with semicore ones, which free the next s and p shells. With either they were about 4% too small at O, and 3% too large at H. In four cells of amorphous InGaZnO₄, semicore potentials raised In's by 10%, Ga's by 9% and Zn's by 4%. No value here is corrected for that. In five defects' cells with the usual potentials, a cutoff of 600 eV or four k-points moved an element's in r²SCAN by under 1% on average. No larger cell was tried, and no second code has repeated a film.", "lab_check": "Against seven measured couplings of Zn, Ga and O in crystalline oxides and hydroxides, r²SCAN's median miss was 20%, which misses our bar of 15%, LAK's 20% and HSE06's 18%. r²SCAN's were 20 to 26% too small at three Ga, 43% at the one Zn, and up to 17% too large at three O. With semicore potentials, which we tried afterwards, its median miss was 18%. We found none at In or H, or in a film.", "series": "Quadrupole couplings: single H atoms in oxygen vacancies in amorphous In–Ga–Zn oxide (In:Ga:Zn = 4:2:3)", "cell": {"name": "cell 1, site 121", "atoms_with_no_defect": "In32 Ga16 Zn24 O96", "side_Å": 12.83, "film's_density_g/cm³": 6.04}, "charge": "−1", "hydrogen_is": "H on metal", "metals_about_the_vacant_site_in_the_perfect_film": "In2Ga2", "atoms_within_4_Å_of_the_defect_or_described_below,_by_their_numbers_in_this_cell,_xyz_in_Å": "the vacant site: 1.09 -0.59 1.83; H 167: 0.00 0.00 0.00; Ga 37: 0.99 1.09 -0.35; In 15: 0.93 0.47 2.93; Zn 56: 2.44 -1.65 1.95; O 165: -1.86 -0.94 0.52; In 12: -0.72 -1.97 1.99; Ga 46: -2.30 0.41 -0.70; O 125: -1.30 -0.10 -2.13; In 17: -0.73 -2.02 -1.31; O 123: 1.24 1.97 1.28; O 132: 2.61 0.22 -0.78; O 133: 1.27 -2.49 -0.81; O 100: 0.70 2.27 -1.73; O 97: -0.04 -0.37 4.62; O 110: 3.63 -1.08 3.47; O 118: 2.23 -3.56 1.70; O 134: -2.31 2.20 -0.31; Ga 42: 2.46 -1.39 -1.68; O 157: -0.92 1.80 3.02; O 135: 2.55 1.79 3.72; Zn 69: -0.36 1.18 -3.19; Zn 66: -1.39 2.88 1.46; O 94: 4.22 -1.96 0.86; O 137: -0.38 -3.46 3.42; O 117: -0.86 -3.50 0.43; Ga 44: 2.72 2.70 2.07; O 113: 1.53 -1.10 -3.22; O 160: -2.55 -1.28 3.07; O 114: 1.86 -3.02 4.79; Zn 64: 1.43 -4.31 3.24", "about_this_form": ["A wider search in r²SCAN has since found a lower form at this site and charge.", "Its H is bonded as at charge +1, and metals nearby trap the two further electrons. Except in Ga-rich films with no In, such forms nearly always lie over their site's form at +1 in HSE06, even with the Fermi level at the conduction edge."], "nuclei": [{"nucleus": "²H of atom 167", "is": "an H on metal", "neighbours_(and_how_many_O_each_metal_has)": "Ga at 1.52 Å (3 O); nearest O at 2.15 and 2.50 Å", "C_Q_MHz": {"r²SCAN": 0.087, "LAK": 0.09, "HSE06": 0.087}, "η": {"r²SCAN": 0.01, "LAK": 0.01, "HSE06": 0.0}}, {"nucleus": "¹⁷O of atom 165", "is": "the most changed O within 4 Å", "neighbours_(and_how_many_O_each_metal_has)": "Ga at 1.87 Å (4 O), In at 2.13 Å (4 O), In at 2.28 Å (6 O), In at 2.40 Å (6 O); H at 2.15 Å", "from_the_defect_Å": 2.15, "in_the_perfect_film": "Ga at 1.89 Å (4 O), Ga at 1.92 Å (5 O), In at 2.29 Å (5 O), In at 2.30 Å (6 O)", "moved_from_there_Å": 1.37, "in_the_perfect_film_in_r²SCAN": {"C_Q_MHz": 3.27, "η": 0.54}, "C_Q_MHz": {"r²SCAN": 3.4, "LAK": 3.2, "HSE06": 3.65}, "η": {"r²SCAN": 0.88, "LAK": 0.89, "HSE06": 0.83}}, {"nucleus": "⁷¹Ga of atom 37", "is": "the nearest metal to an H on metal", "neighbours": "O at 1.84, 1.86 and 1.89 Å; H at 1.52 Å; nearest metal In at 3.05 Å", "from_the_defect_Å": 1.52, "in_the_perfect_film": "O at 1.89, 1.90, 1.92, 1.95 and 2.14 Å; nearest metal Ga at 3.19 Å", "moved_from_there_Å": 0.62, "in_the_perfect_film_in_r²SCAN": {"C_Q_MHz": 4.6, "η": 0.76}, "C_Q_MHz": {"r²SCAN": -25.9, "LAK": -25.9, "HSE06": -26.3}, "η": {"r²SCAN": 0.36, "LAK": 0.37, "HSE06": 0.38}}, {"nucleus": "¹¹⁵In of atom 15", "is": "a metal with a share of the trapped electrons", "neighbours": "O at 2.13, 2.23, 2.25 and 2.27 Å; nearest metal Zn at 2.78 Å", "from_the_defect_Å": 1.54, "in_the_perfect_film": "O at 2.04, 2.15, 2.17, 2.17, 2.21 and 2.49 Å; nearest metal Ga at 2.92 Å", "moved_from_there_Å": 0.63, "s_electrons_gained_in_r²SCAN": 0.1, "in_the_perfect_film_in_r²SCAN": {"C_Q_MHz": -212, "η": 0.04}, "C_Q_MHz": {"r²SCAN": 243, "LAK": 247, "HSE06": 257}, "η": {"r²SCAN": 0.15, "LAK": 0.07, "HSE06": 0.13}}], "other_atoms_within_4_Å": {"columns": "the atom (and its neighbours), its distance from the defect in Å, C_Q in MHz in the perfect film in r²SCAN, the same here in r²SCAN, LAK and HSE06, and η here in r²SCAN", "rows": ["Zn 56 (3 O, was 4 O) 1.73 25.8 20.0 20.8 20.8 0.97", "In 12 (4 O, was 5 O) 2.28 78 -210 -204 -222 0.52", "Ga 46 (4 O) 2.44 -17.9 19.6 19.6 20.4 0.25", "O 125 (InGaZn) 2.50 4.92 6.03 5.73 6.15 0.09", "In 17 (6 O) 2.52 183 -139 -138 -146 0.39", "O 123 (InGa2) 2.62 -4.77 -4.00 -3.88 -4.15 0.93", "O 132 (InGa2) 2.74 5.62 5.28 4.94 5.49 0.43", "O 133 (In2Ga) 2.91 4.91 4.76 4.47 4.97 0.32", "O 100 (InGaZn2, was InGaZn) 2.94 4.29 3.31 3.10 3.49 0.55", "O 97 (In3Zn) 3.03 2.29 -1.77 1.64 -1.92 0.93", "O 110 (In3Zn) 3.06 -2.05 2.02 1.86 2.12 0.49", "O 118 (In2Zn2) 3.18 -1.25 1.15 1.04 1.24 0.45", "O 134 (InGaZn2) 3.21 4.19 3.44 3.29 3.55 0.46", "Ga 42 (4 O) 3.29 -7.4 -5.7 -5.7 -6.0 0.70", "O 157 (In2Zn2) 3.34 -2.02 -1.66 -1.53 -1.77 0.76", "O 135 (In2Ga2) 3.37 2.84 2.67 2.55 2.80 0.61", "Zn 69 (4 O) 3.42 -26.2 -25.2 -25.5 -26.2 0.28", "Zn 66 (4 O) 3.52 -24.5 -21.7 -22.1 -22.3 0.80", "O 94 (In2GaZn) 3.55 2.04 2.14 2.09 2.17 0.67", "O 137 (In2Zn2) 3.59 -2.25 -2.23 -2.08 -2.27 0.25", "O 117 (In3Zn) 3.63 2.57 2.37 2.21 2.43 0.31", "Ga 44 (4 O) 3.69 20.3 -17.8 -17.8 -18.6 0.96", "O 113 (InGa2) 3.73 -2.95 3.19 2.97 3.35 0.90", "O 160 (In4, was In3) 3.90 6.19 -2.61 -2.49 2.74 0.98", "O 114 (In2Zn2) 3.91 2.29 2.61 2.45 2.74 0.34", "Zn 64 (4 O) 3.99 22.8 24.4 24.9 24.9 0.86"]}, "run_times": ["r²SCAN ground state, with core levels and field gradients, in VASP, 2 runs (168 atoms): 425 to 652 s each on 16 vCPUs (AMD EPYC, Intel Xeon).", "LAK ground state, with core levels and field gradients, in VASP (168 atoms): 648 s on 16 vCPUs (Intel Xeon).", "HSE06 ground state, with core levels and field gradients, in VASP (168 atoms): 2,978 s on 16 vCPUs (Intel Xeon)."]}